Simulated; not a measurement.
{"formula": "V2Mo", "space_group": "C2/m", "property": "plasma frequency and Fermi velocity", "method": {"name": "r²SCAN", "program": "The DFT code and BoltzTraP2 26.3.1", "known_error": "In our tests on 28 metals, its plasma frequencies missed the measured ones by 13% in the median and were mostly too high, most of all in the magnets Fe and FeSn, at 1.7 and 2.6 times the measured."}, "notes": ["BoltzTraP2 interpolated the bands from 1825 irreducible k-points. The sums over the Fermi surface are at 300 K, without spin–orbit coupling. The plasma frequency is Drude's, unscreened. All electrons are taken to have one mean free path λ, which isn't calculated. Correlations that make electrons heavier are left out."], "values": {"plasma_frequency_eV": 6.57, "rms_fermi_velocity_1e5_m_per_s": 4.71, "resistivity_times_mean_free_path_1e-16_ohm_m2": 5.78, "lowest_plasma_frequency_eV": 5.7, "highest_plasma_frequency_eV": 7.05, "resistivity_times_mean_free_path_along_best_axis_1e-16_ohm_m2": 4.94, "resistivity_times_mean_free_path_along_worst_axis_1e-16_ohm_m2": 7.75}, "structure": {"cell": {"a": 9.703, "b": 3.042, "c": 6.062, "beta": 110.45}, "sites": [["V", "4i", 0.0031, 0, 0.254], ["V", "4i", 0.3353, 0, 0.4181], ["Mo", "4i", 0.3323, 0, 0.9132]], "relaxed_in": "r²SCAN", "starting_structure": "a calculated one from the Alexandria database"}, "ground_state": {"method": "r²SCAN", "program": "dft", "energy_above_hull_meV_per_atom": 18, "magnetic_order": "none"}, "notes_on_the_results": {"notes": ["The plasma frequency is 7.05 eV along b, 6.88 along c and 5.70 normal to the bc plane, with a root mean square of 6.57. On their own k-mesh, these sums have 1.04 states per eV and atom at the Fermi level.", "The resistivity times λ is 4.94 × 10⁻¹⁶ Ω m² along b, 5.32 along c and 7.75 normal to the bc plane, with a harmonic mean of 5.78.", "The remaining notes are on the crystal's structure and ground state.", "Another structure of this formula, one from Alexandria in space group C2/m too but with its atoms arranged differently, lies 7 meV per atom below the crystal."]}, "run_times": {"this_property": ["r²SCAN single point with band energies (6 atoms, 525 k-points, bands at 262 k-points): 19 s on 4 vCPUs (AMD EPYC).", "r²SCAN single point with band energies, 4 runs (6 atoms, 525 k-points): from 7 s (bands at 700 k-points) to 15 s (bands at 1,825 k-points) on 16 vCPUs (AMD EPYC), summing to 42 s.", "BoltzTraP2, band interpolation and Boltzmann transport, 3 runs (6 atoms): from 10 s (8 bands, 262 irreducible k-points) to 28 s (9 bands, 1,825 irreducible k-points) on 4 vCPUs (AMD EPYC), summing to 53 s.", "Together these used 16 vCPU-minutes."]}}